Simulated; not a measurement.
{"formula": "HfNiGe", "space_group": "F-43m", "property": "spin–orbit splittings at the band edges", "method": {"name": "r²SCAN with spin–orbit coupling", "program": "dft", "known_error": "In our tests on 11 semiconductors with no atom heavier than tellurium, r²SCAN's split-off energies were typically 5% under the measured ones (in Carrier and Wei, arXiv:cond-mat/0403409), while its gaps are usually too narrow, and its spin splittings have had only one test against measurement (Sakano et al., arXiv:1205.3005)."}, "notes": ["The bands, and so the gap, were made self-consistent with spin–orbit coupling, with no atom moved.", "The remaining notes are on the crystal's structure and ground state.", "In an intermetallic compound, boride, carbide or silicide of a transition metal, the gap in r²SCAN can be too wide as well as too narrow."], "values": {"r²SCAN_gap_without_the_coupling_eV": 0.71, "r²SCAN_gap_with_the_coupling_eV": 0.65, "valence_top_at": "Γ", "conduction_bottom_at": "X", "valence_split_off_energy_eV": 0.096, "valence_spin_splitting_meV": 0, "valence_spin_splitting_coefficient_α_eV_Å": "under 0.05", "conduction_spin_splitting_meV": 0, "conduction_spin_splitting_coefficient_α_eV_Å": 0.07}, "structure": {"cell": {"a": 5.818}, "sites": [["Hf", "4a", 0, 0, 0], ["Ni", "4c", 0.25, 0.25, 0.25], ["Ge", "4b", 0.5, 0.5, 0.5]], "relaxed_in": "r²SCAN", "starting_structure": "a calculated one from the Open Quantum Materials Database"}, "ground_state": {"method": "r²SCAN", "program": "dft", "energy_above_hull_meV_per_atom": 0, "magnetic_order": "none"}, "notes_on_the_results": {"notes": ["Without the coupling, the valence edge at Γ is a threefold level. With it, the edge there is twofold, counting spins, and a fourfold level lies 96 meV lower, which is the split-off energy. The coupling has the reverse of its sign in p orbitals, so papers often give this energy a minus sign.", "Without the coupling, the conduction edge isn't a threefold level that lies clear of the other bands, so it gets no split-off energy.", "Spins at the valence edge: the band's two branches lie within 1 meV of each other. Near Γ they have no splitting that is linear in k, or one with a coefficient under 0.05 eV Å.", "Spins at the conduction edge: the band's two branches lie within 1 meV of each other. Near X they part by 2αk, with a linear coefficient α of 0.07 eV Å across [1 0 0] and next to nothing along it. The spins turn the opposite way to k as k goes round the point, in Dresselhaus's pattern. Their component along any one axis makes up at most 50% of their squared length, with each direction of k weighted by its splitting squared. The points that are equivalent to it, or nearly, have other axes, and over them all the share is 33%. Rashba's pattern makes up 0% of the spins' squared length, with the same weights."]}, "run_times": {"this_property": ["r²SCAN+SOC single point with band energies (3 atoms, 7×7×7 k-mesh, with a search for the band edges over many further k-points): 14 s on 4 vCPUs (AMD EPYC)."]}}